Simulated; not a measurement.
{"formula": "Zr2PtP", "space_group": "P2_1/m", "property": "optical response and colour of a metal", "method": {"name": "r²SCAN", "program": "dft", "known_error": "In our tests on 21 metals, its reflectance near 633 nm missed the measured one by 4 percentage points in the median, but by 19 to 28 in copper, TiN and AuAl₂, and in an earlier test by 38 in VN."}, "notes": ["The spectrum is that of independent particles, without local fields or spin–orbit coupling. The free electrons' damping isn't calculated, but taken as 0.1 eV. The transitions between bands are smeared by 0.1 eV, and their lifetimes, which would smooth peaks and dips, are left out.", "A reflectance is a flat surface's at normal incidence, and the colour is that of its mirror reflection in daylight. They and ε are means over polarisations. The film is free-standing and has that mean ε, and the sunlight is AM1.5G. The sphere is far smaller than the wavelength, and a value for a range is a mean over photon energy. The dip is the lowest clear local minimum from 390 to 750 nm, and its place is only rough.", "The lowest plasmon is taken as the first energy at which ε₁ rises through zero with an ε₂ under 2, or under 5 if that zero is sharp. The strongest peak of energy loss can lie far higher. Over 8 eV ε₁ often grazes zero, so the plasmon can be many eV wide, and another zero could have counted. Its energy hasn't been tested against measurement."], "values": {"unscreened_plasma_energy_of_free_electrons_eV": 3.0, "least_unscreened_plasma_energy_over_polarisations_eV": 2.04, "polarisation_of_plasmon_and_onset": "in the direction in which the crystal conducts best", "lowest_plasmon_eV": 17.4, "interband_onset_eV": null, "reflectance_percent": {"450 nm": 42, "550 nm": 44, "633 nm": 46, "650 nm": 46}, "permittivity_at_633_nm": {"ε1": 5.6, "ε2": 16}, "dip_in_reflectance": {"wavelength_nm": 450, "reflectance_percent": 42}, "interband_ε2": {"0.5 eV": 44, "0.75 eV": 39, "1 eV": 33, "1.25 eV": 29, "1.5 eV": 18, "2 eV": 16, "3 eV": 16, "5 eV": 11}, "colour_CIELAB": {"L*": 72, "a*": 0, "b*": 1, "C*": 1}, "sunlight_absorbed_by_an_opaque_piece_percent": 49, "daylight_through_a_10_nm_film_percent": 29, "width_of_hyperbolic_range_eV": 0.0, "absorption_of_a_small_sphere_in_water_um2_per_um3": {"400 to 700 nm": 12, "700 to 1350 nm": 6.2}, "mean_interband_ε2_from_800_to_2500_nm": 32}, "structure": {"cell": {"a": 5.382, "b": 3.759, "c": 7.7, "beta": 109.77}, "sites": [["Zr", "2e", 0.2159, 0.25, 0.4204], ["Zr", "2e", 0.7227, 0.25, 0.9332], ["Pt", "2e", 0.6364, 0.25, 0.2982], ["P", "2e", 0.1229, 0.25, 0.7978]], "relaxed_in": "r²SCAN", "starting_structure": "a calculated one from the Alexandria database"}, "ground_state": {"method": "r²SCAN", "program": "dft", "energy_above_hull_meV_per_atom": 88, "magnetic_order": "none"}, "notes_on_the_results": {"notes": ["The free electrons' plasma energy is 3.00 eV (4.2 along b, 2.4 at 32° from a and 2.0 at 12° from c). The plasmon is given for light polarised in the direction in which the crystal conducts best. That polarisation's ε₁ first rises through zero at 1.55 eV, but with an ε₂ of 16 that is too damped to count as a plasmon. The lowest zero that is sharp, or has little loss, is the plasmon at 17.40 eV.", "For light polarised in the direction in which the crystal conducts best, the ε₂ of the transitions between bands is already over 1 at 0.3 eV, the lowest energy that is looked at, so no onset is given. A clear window, in which it stays under 1 just above the plasmon, is looked for only where the plasmon lies under 5 eV.", "At 633 nm, depending on the polarisation, the reflectance runs from 43 to 47%, a contrast of 4 points.", "The absorption of a small sphere of it in water has no strong, clear peak between 0.5 and 5 eV, but rises to 44 μm² per μm³ by 5 eV. The sphere's plasmon needs ε₁ near −3.5 and a small ε₂.", "From 4.77 eV to 6.56 eV, ε₁ is negative for one polarisation and positive for another, and that is the widest of several such stretches. But to count as hyperbolic it has to be larger in size than ε₂ in both, and no such range is 0.05 eV wide. Within that stretch it comes nearest at 5.48 eV, where ε is −1.3 + 9.5i along b and 1.5 + 11i at 20° from a."]}, "run_times": {"this_property": ["r²SCAN single point with independent-particle optics (8 atoms, 420 k-points, 210-point k-mesh for the optics, 122 bands, k·p interpolation between the k-points): 2.0 min on 4 vCPUs (Intel Xeon)."]}}